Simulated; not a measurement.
{"material": "amorphous SiO₂/largely crystalline HfO₂ with an oxide layer of 50% Bi and 50% Sc, at 3.6×10¹⁴ cations/cm²", "family": "thinner and thicker dipole layers between amorphous silica and largely crystalline hafnia", "design": {"dopant": "Sc", "codopant": "Bi", "share": 50, "cations": 4}, "added_cations_1e14_per_cm2": {"Bi": 1.81, "Sc": 1.81}, "method": "Learned potentials made this structure. NEP89 quenched the two films, and PET-MAD relaxed them, and then, with every mass set to 25 u, melted the middle of the stack at 5000 K, held it at 3200 K for 4.5 ps, cooled it to 1400 K in 9 ps and then to 100 K, and relaxed it. r²SCAN at 500 eV (PAW, Γ point, dipole correction) then relaxed it for up to 12 steps, towards 0.12 eV/Å. Atoms tagged 0 stayed where the potentials put them, and those tagged 2 moved as one body. The undoped stacks' and crystalline oxides' values were calculated beforehand in the DFT code, with the same PAW files. A threshold shift is the vacuum step of a blank, which is the same stack with a layer of HfO₂, less this stack's. The blank's layer has as many cations as this one. What HSE06 adds to the blank is taken from a blank with eight. No cell was tested for whether bonds still join the silica to the hafnia.", "check_against_measurements": "At this dose the method failed its check. With La, Al and Y, mean shifts from the blank were 0.165 V off, where predicting no shift gives 0.166, though the three came out in the measured order. From the stack with no layer, which wasn't the check's zero, they were 0.05 V off. The measured values were interpolated or scaled from other doses, and the other elements and quantities are unchecked at this one. No measured shift was compared for Bi. Measured with Sc alone, in other stacks: −0.05 V for a whole film of its oxide, with fixed charge taken out (Adachi et al., ECS Transactions 11(4), 157, 2007).", "limits": "There is no silicon channel, gate metal or fixed charge, and the layer was put at the interface by hand. The potentials have no explicit long-range electrostatics. PET-MAD's energies favour large dipoles more than r²SCAN's do, so it probably exaggerates differences between layers. The slab's free faces can set its gap. The melt's height is fixed by an assumed volume for each oxide, which the added thickness mostly repeats.", "note": "This is one small glass. Its step scatters from glass to glass by 0.6 to 1.2 V, depending on the layer, so only the mean of many is a prediction. A state's shares are as the DFT code divides it among the atoms, and another division would give other shares.", "zero_of_the_shifts": "The blank only adds HfO₂ to HfO₂, which should shift nothing, yet its vacuum step lies 0.21 ± 0.05 V from that of the stack with no layer, for an unknown cause. So the zero of these shifts is unsure by about that much, and those from the blank were mostly more negative than the measured ones.", "threshold_shift_of_all_cells_V": {"mean": -0.332, "standard_error": 0.062, "cells": 126, "mean_from_the_stack_with_no_layer": -0.119}, "r2SCAN": {"vacuum_step_hafnia_less_silica_eV": -0.744, "slab_gap_eV": 4.235, "highest_filled_state_shares": {"O": 0.95, "Si": 0.0, "Hf": 0.05, "Bi": 0.0, "Sc": 0.0}, "lowest_empty_state_shares": {"O": 0.42, "Si": 0.01, "Hf": 0.1, "Bi": 0.46, "Sc": 0.01}, "threshold_shift_V": -1.125, "largest_force_left_eV_per_angstrom": 0.646, "dopants": {"Bi": {"effective_coordination_number": 3.33, "oxygen_bond_angstrom": 2.151, "share_of_its_oxygens_on_Si": 0.57, "share_of_its_oxygens_on_Hf": 0.57}, "Sc": {"effective_coordination_number": 4.82, "oxygen_bond_angstrom": 2.05, "share_of_its_oxygens_on_Si": 0.2, "share_of_its_oxygens_on_Hf": 0.8}}, "Si_O_Si_bridges": 43, "oxygens_on_one_Si": 10, "O_O_bonds": 0}, "structure_from_the_learned_potentials": {"cell_angstrom": [10.5, 10.5, 28.0], "elements": "O O O O Si O O Si Si Si O O Si O O O O Si Si O O O O O Si Si O Si O O O O O Si Si Si O Si Si Si Si O O O O O O Si O O O O O O O O O O Si Si Si O O Si O O Si O O O Si O O O Hf O O Hf O O O Hf O O Hf O Hf Hf O O O O Hf Hf Hf O O O Hf Hf O O O O O O O Hf Hf Hf Hf O O Hf Hf O O O O Hf O O Hf Hf O Hf O Hf O O O Hf O O O O O O Hf O O O O O O O Bi Bi Sc O O O Sc O", "tags": "0100101111100111011011101001101010000000011100100110101000010000011011102121121212222122211211122112222222111111122211111211211212121212222212111111111111", "positions_angstrom": [[6.782, 2.084, 7.507], [7.363, 8.403, 10.463], [2.41, 1.189, 8.304], [6.141, 0.869, 5.267], [1.468, 6.872, 12.13], [6.708, 7.78, 6.536], [5.526, 7.439, 12.121], [10.418, 0.991, 11.396], [0.081, 5.703, 9.791], [6.602, 8.63, 11.871], [2.703, 3.13, 12.625], [4.824, 8.987, 5.388], [7.979, 6.825, 6.954], [8.771, 4.365, 13.381], [4.563, 6.15, 10.002], [1.423, 6.27, 10.579], [10.348, 5.186, 8.189], [2.481, 0.324, 9.682], [8.18, 7.157, 9.825], [9.706, 1.882, 7.91], [1.343, 0.816, 10.7], [7.593, 8.718, 13.121], [9.695, 6.985, 10.333], [5.014, 4.557, 7.704], [5.235, 0.841, 11.079], [10.426, 5.354, 6.574], [1.465, 5.712, 6.122], [10.118, 5.102, 14.07], [2.184, 9.287, 9.298], [2.702, 5.34, 8.399], [10.067, 4.372, 10.564], [10.083, 3.88, 6.017], [10.449, 2.322, 12.279], [9.359, 0.531, 8.744], [7.016, 2.098, 5.894], [4.957, 0.007, 5.995], [5.346, 5.989, 5.446], [6.513, 0.741, 8.364], [1.21, 9.049, 8.027], [5.143, 7.518, 6.055], [9.977, 2.309, 6.363], [7.449, 5.76, 10.25], [9.907, 10.275, 12.366], [0.493, 5.908, 12.987], [9.336, 6.486, 6.078], [7.905, 10.429, 8.382], [3.857, 0.329, 10.461], [2.366, 6.455, 7.272], [0.948, 1.643, 6.028], [5.911, 10.122, 11.896], [6.192, 1.236, 9.848], [7.331, 5.355, 7.143], [1.084, 8.356, 12.751], [8.602, 1.874, 5.554], [3.865, 3.66, 10.082], [1.222, 7.476, 7.818], [6.362, 3.542, 5.494], [3.753, 7.246, 6.918], [2.174, 0.802, 6.708], [4.471, 6.307, 11.633], [5.979, 4.816, 6.424], [10.334, 9.829, 8.303], [5.356, 10.391, 7.593], [4.13, 4.898, 9.02], [1.809, 9.721, 6.68], [3.079, 6.765, 12.337], [4.017, 3.45, 11.73], [3.577, 0.885, 5.888], [9.273, 1.042, 10.27], [4.792, 4.81, 12.226], [0.45, 9.644, 13.548], [8.545, 7.534, 8.273], [7.77, 5.566, 20.906], [7.59, 7.187, 16.902], [2.518, 6.685, 21.203], [8.1, 10.021, 17.778], [8.149, 4.701, 17.891], [9.52, 1.433, 21.204], [9.466, 7.224, 18.964], [7.768, 8.092, 20.714], [7.142, 10.074, 15.389], [4.268, 4.101, 22.303], [4.26, 2.844, 20.72], [6.018, 8.057, 22.666], [2.518, 1.436, 21.204], [4.319, 6.355, 17.094], [6.02, 6.683, 21.198], [4.267, 9.35, 22.301], [2.521, 5.251, 22.733], [7.673, 1.947, 16.746], [9.315, 1.59, 14.714], [0.765, 8.091, 20.717], [7.634, 8.313, 18.678], [9.567, 0.418, 16.508], [4.206, 2.489, 18.474], [6.021, 5.249, 22.726], [0.766, 2.842, 20.722], [5.884, 9.395, 18.879], [6.132, 0.187, 17.247], [6.019, 1.434, 21.203], [9.519, 2.806, 22.674], [2.516, 8.058, 22.672], [6.018, 10.498, 22.729], [2.519, 10.5, 22.73], [4.268, 0.319, 20.911], [7.768, 2.841, 20.719], [2.596, 6.766, 19.111], [9.645, 6.002, 17.275], [7.681, 2.868, 18.597], [1.242, 2.35, 13.743], [4.354, 8.072, 18.434], [0.516, 1.784, 16.724], [0.939, 7.046, 17.058], [0.768, 9.347, 22.301], [7.769, 9.346, 22.3], [9.519, 10.496, 22.731], [2.799, 3.71, 17.733], [2.478, 1.596, 19.134], [6.119, 6.822, 19.045], [7.773, 3.042, 14.89], [0.418, 4.624, 17.927], [7.769, 0.317, 20.912], [1.08, 8.395, 18.577], [6.172, 5.449, 17.283], [9.518, 8.055, 22.669], [0.915, 2.695, 18.389], [0.586, 3.95, 14.676], [7.77, 4.1, 22.299], [6.142, 1.518, 19.053], [9.517, 5.249, 22.728], [5.128, 8.944, 16.599], [0.769, 4.098, 22.306], [5.727, 3.922, 18.417], [6.017, 2.809, 22.671], [9.952, 9.547, 14.825], [0.769, 0.315, 20.911], [0.77, 5.564, 20.913], [2.517, 2.808, 22.676], [9.52, 6.682, 21.199], [4.26, 8.094, 20.717], [0.13, 9.773, 17.687], [4.268, 5.568, 20.912], [9.493, 1.992, 18.997], [2.816, 9.256, 18.387], [9.496, 5.923, 15.287], [4.996, 2.173, 11.93], [8.185, 4.01, 11.233], [6.461, 8.075, 15.168], [2.371, 5.629, 17.523], [1.518, 0.35, 13.791], [6.545, 4.502, 15.58], [4.621, 1.4, 16.925], [8.111, 0.209, 13.725], [7.001, 1.888, 13.618]]}, "structure_after_r2SCAN": {"cell_angstrom": [10.5, 10.5, 28.0], "elements": "O O O O Si O O Si Si Si O O Si O O O O Si Si O O O O O Si Si O Si O O O O O Si Si Si O Si Si Si Si O O O O O O Si O O O O O O O O O O Si Si Si O O Si O O Si O O O Si O O O Hf O O Hf O O O Hf O O Hf O Hf Hf O O O O Hf Hf Hf O O O Hf Hf O O O O O O O Hf Hf Hf Hf O O Hf Hf O O O O Hf O O Hf Hf O Hf O Hf O O O Hf O O O O O O Hf O O O O O O O Bi Bi Sc O O O Sc O", "tags": "0100101111100111011011101001101010000000011100100110101000010000011011102121121212222122211211122112222222111111122211111211211212121212222212111111111111", "positions_angstrom": [[6.782, 2.084, 7.507], [7.418, 8.392, 10.389], [2.41, 1.189, 8.304], [6.141, 0.869, 5.267], [1.743, 6.756, 11.967], [6.708, 7.78, 6.536], [5.759, 7.349, 12.122], [10.601, 1.045, 11.393], [0.131, 5.663, 9.776], [6.716, 8.623, 11.817], [2.867, 3.178, 12.821], [4.824, 8.987, 5.388], [7.979, 6.825, 6.954], [8.872, 4.651, 13.191], [4.722, 6.125, 9.935], [1.53, 6.236, 10.434], [10.348, 5.186, 8.189], [2.553, 0.314, 9.661], [8.238, 7.12, 9.819], [9.706, 1.882, 7.91], [1.511, 0.935, 10.678], [7.82, 8.73, 12.964], [9.76, 6.955, 10.32], [5.014, 4.557, 7.704], [5.29, 0.79, 11.073], [10.426, 5.354, 6.574], [1.465, 5.712, 6.122], [10.288, 5.187, 13.855], [2.188, 9.289, 9.294], [2.702, 5.34, 8.399], [10.15, 4.327, 10.541], [10.083, 3.88, 6.017], [10.632, 2.296, 12.362], [9.359, 0.531, 8.744], [7.016, 2.098, 5.894], [4.957, 0.007, 5.995], [5.346, 5.989, 5.446], [6.513, 0.741, 8.364], [1.21, 9.049, 8.027], [5.143, 7.518, 6.055], [9.977, 2.309, 6.363], [7.525, 5.726, 10.258], [10.26, 10.185, 12.268], [0.909, 5.706, 12.854], [9.336, 6.486, 6.078], [7.905, 10.429, 8.382], [3.962, 0.274, 10.361], [2.366, 6.455, 7.272], [0.948, 1.643, 6.028], [5.924, 10.04, 11.865], [6.256, 1.238, 9.861], [7.331, 5.355, 7.143], [1.392, 8.242, 12.519], [8.602, 1.874, 5.554], [3.851, 3.696, 10.144], [1.222, 7.476, 7.818], [6.362, 3.542, 5.494], [3.753, 7.246, 6.918], [2.174, 0.802, 6.708], [4.743, 6.214, 11.57], [5.979, 4.816, 6.424], [10.334, 9.829, 8.303], [5.356, 10.391, 7.593], [4.13, 4.898, 9.02], [1.809, 9.721, 6.68], [3.326, 6.626, 12.204], [4.098, 3.426, 11.795], [3.577, 0.885, 5.888], [9.406, 1.022, 10.29], [5.057, 4.724, 12.173], [0.897, 9.534, 13.358], [8.545, 7.534, 8.273], [8.72, 5.298, 20.679], [8.329, 7.012, 16.748], [3.468, 6.417, 20.975], [9.013, 9.811, 17.624], [9.091, 4.492, 17.612], [10.47, 1.165, 20.977], [10.396, 6.999, 18.671], [8.718, 7.824, 20.487], [7.884, 9.835, 15.311], [5.218, 3.833, 22.075], [5.21, 2.577, 20.492], [6.968, 7.79, 22.438], [3.468, 1.168, 20.977], [5.241, 6.173, 16.878], [6.97, 6.416, 20.97], [5.217, 9.082, 22.073], [3.471, 4.983, 22.505], [8.474, 1.75, 16.576], [10.017, 1.303, 14.631], [1.715, 7.823, 20.489], [8.529, 8.091, 18.481], [10.388, 0.212, 16.397], [5.136, 2.325, 18.291], [6.971, 4.982, 22.499], [1.716, 2.574, 20.494], [6.797, 9.159, 18.684], [6.975, -0.003, 17.099], [6.969, 1.166, 20.975], [10.469, 2.538, 22.447], [3.466, 7.79, 22.445], [6.968, 10.23, 22.502], [3.469, 10.232, 22.503], [5.218, 0.051, 20.683], [8.718, 2.574, 20.491], [3.497, 6.521, 18.87], [10.548, 5.822, 16.979], [8.598, 2.68, 18.381], [1.454, 2.167, 13.964], [5.238, 7.854, 18.264], [1.488, 1.721, 16.206], [1.854, 6.867, 16.8], [1.718, 9.079, 22.074], [8.719, 9.078, 22.072], [10.469, 10.228, 22.504], [3.752, 3.537, 17.514], [3.394, 1.41, 18.879], [7.011, 6.592, 18.877], [8.603, 2.911, 14.739], [1.361, 4.4, 17.537], [8.719, 0.049, 20.685], [1.978, 8.192, 18.346], [7.059, 5.248, 17.15], [10.468, 7.787, 22.441], [1.877, 2.484, 18.029], [0.225, 3.793, 14.618], [8.72, 3.832, 22.072], [7.067, 1.297, 18.851], [10.468, 4.981, 22.501], [5.849, 8.789, 16.447], [1.719, 3.83, 22.078], [6.692, 3.733, 18.335], [6.968, 2.541, 22.443], [10.582, 9.338, 14.737], [1.719, 0.047, 20.684], [1.721, 5.296, 20.685], [3.467, 2.541, 22.449], [10.471, 6.415, 20.972], [5.21, 7.826, 20.489], [1.135, 9.68, 17.477], [5.218, 5.3, 20.684], [10.469, 1.763, 18.587], [3.71, 9.048, 18.33], [10.071, 6.201, 15.064], [5.041, 2.104, 11.944], [8.258, 3.956, 11.207], [7.124, 7.856, 15.041], [3.293, 5.446, 17.24], [1.949, 0.262, 13.504], [7.296, 4.244, 15.485], [5.512, 1.236, 16.739], [8.635, 0.063, 13.623], [7.758, 1.814, 13.416]]}, "run_times": ["melt and quench of 2 cells with the learned potential PET-MAD, 64 runs (154 atoms): 2,175 to 4,203 s each on 4 vCPUs (AMD EPYC, Intel Xeon).", "r²SCAN relaxation, 128 runs (154 atoms): 75 to 1,168 s each on 16 vCPUs (AMD EPYC, Intel Xeon).", "HSE06 single point, 4 runs (154 atoms): 345 to 671 s each on 16 vCPUs (AMD EPYC, Intel Xeon)."]}